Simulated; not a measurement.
{"formula": "Hg2ZnO3", "space_group": "Cmc2_1", "property": "surface energy and work function", "of": {"face": "(1 1 0)", "terminations": ["HgZnO, with O at 0.21 Å beneath it as cut", "O, with 2 Hg at 0.17 Å beneath it as cut"]}, "method": {"name": "r²SCAN on a slab", "program": "dft", "known_error": "In our r²SCAN tests, work functions were 0.2 eV too low on average and up to 0.7 (37 faces of 16 crystals), and five elements' mean surface energies within 21% of measurement; compounds' are untested."}, "notes": ["The surface stress is rough: in our test on one face of a metal, it went from 0.8 to 1.9 N/m with the mesh and the thickness.", "The cut breaks 8.8 Hg–O (2.23 to 2.26 Å) and 2.9 Zn–O (1.95 Å) bonds per nm², for the two new faces together.", "The slab's two sides differ, so its energy and stress are their means, and any pair of numbers is in the order of the terminations.", "The slab is bare and stoichiometric. A learned potential (PET-OMat) chose its cut and starting positions, from which r²SCAN relaxed it, with its middle held. A reconstruction may have been missed, and no other thickness was tried.", "The values leave out spin–orbit coupling."], "caution": "Some of these results are doubtful; see the notes after them.", "structure": {"cell": {"a": 10.633, "b": 6.261, "c": 5.542}, "sites": [["Hg", "8b", 0.161, 0.1674, 0], ["Zn", "4a", 0, 0.3431, 0.484], ["O", "4a", 0, 0.3736, 0.1298], ["O", "8b", 0.1503, 0.1827, 0.5757]], "relaxed_in": "r²SCAN", "starting_structure": "a calculated one from the Alexandria database", "slab": {"atoms": 24, "thickness_A": 10.8, "surface_cell": {"a": 5.54, "b": 6.17, "gamma": 90.0}}}, "values": {"mean_surface_energy_J_per_m2": 0.62, "work_function_eV": null, "mean_tensile_surface_stress_averaged_over_directions_N_per_m": -1.4, "outer_atoms_move_out_from_slab_middle_A": [{"Hg": -0.12, "O": 0.03, "Zn": -0.42}, {"O": -0.07}]}, "ground_state": {"method": "r²SCAN", "program": "dft", "energy_above_hull_meV_per_atom": 115, "magnetic_order": "none"}, "notes_on_the_results": {"notes": ["The crystal has next to no gap, but the slab has one of 0.45 eV, and its Fermi level is taken at the middle of that. So its levels are unreliable, and aren't given as values.", "Relaxing moves Hg atoms by up to 1.3 Å, so the values are of a face that has rearranged, and may no longer end as it was cut.", "The remaining notes are on the crystal's structure and ground state.", "The ground state's bands, in r²SCAN, touch or overlap only slightly, and that functional can close a real gap."]}, "run_times": {"this_property": ["The learned potential PET-OMat, first guess at the structure, which DFT may not use (12 atoms): 15 s on 4 vCPUs (Intel Xeon).", "The learned potential PET-OMat, screening and relaxations of candidate slabs, 3 runs (at most 112 atoms): from 89 s (1 face) to 10 min (13 faces) on 16 vCPUs (AMD EPYC), summing to 13 min.", "r²SCAN relaxation in a fixed cell, 4 runs (cell with vacuum): from 35 s (24 atoms, 42 k-points, 7 steps) to 99 s (48 atoms, 24 k-points, 9 steps) on 16 vCPUs (AMD EPYC), summing to 4.7 min.", "r²SCAN single point, 4 runs: from 23 s (12 atoms, 1,170 k-points) to 2.1 min (48 atoms, 54 k-points, cell with vacuum) on 16 vCPUs, summing to 3.6 min.", "r²SCAN single point, 3 runs: from 5.3 min (12 atoms, 1,170 k-points) to 11 min (24 atoms, 648 k-points) on 4 vCPUs (Intel Xeon), summing to 23 min.", "r²SCAN single point with band energies, 3 runs (cell with vacuum): from 42 s (24 atoms, 90 k-points, bands at 22 k-points) to 2.7 min (48 atoms, 54 k-points, bands at 17 k-points) on 16 vCPUs (AMD EPYC), summing to 4.6 min.", "Together these used 8.6 vCPU-hours.", "These runs were for 4 cuts of its faces together."]}}